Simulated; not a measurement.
{"formula": "V5B2As", "space_group": "I4/mcm", "property": "plasma frequency and Fermi velocity", "method": {"name": "r²SCAN", "program": "The DFT code and BoltzTraP2 26.3.1", "known_error": "In our tests on 28 metals, its plasma frequencies missed the measured ones by 13% in the median and were mostly too high, most of all in the magnets Fe and FeSn, at 1.7 and 2.6 times the measured."}, "notes": ["BoltzTraP2 interpolated the bands from 728 irreducible k-points. The sums over the Fermi surface are at 300 K, without spin–orbit coupling. The plasma frequency is Drude's, unscreened. All electrons are taken to have one mean free path λ, which isn't calculated. Correlations that make electrons heavier are left out."], "structure": {"cell": {"a": 5.774, "c": 10.757}, "sites": [["V", "4c", 0, 0, 0], ["V", "16l", 0.1677, 0.6677, 0.1362], ["B", "8h", 0.384, 0.884, 0], ["As", "4a", 0, 0, 0.25]], "relaxed_in": "r²SCAN", "starting_structure": "a calculated one from the Alexandria database"}, "values": {"plasma_frequency_eV": 2.72, "rms_fermi_velocity_1e5_m_per_s": 3.08, "resistivity_times_mean_free_path_1e-16_ohm_m2": 22.2, "lowest_plasma_frequency_eV": 2.64, "highest_plasma_frequency_eV": 2.87, "resistivity_times_mean_free_path_along_best_axis_1e-16_ohm_m2": 20.1, "resistivity_times_mean_free_path_along_worst_axis_1e-16_ohm_m2": 23.4}, "ground_state": {"method": "r²SCAN", "program": "dft", "energy_above_hull_meV_per_atom": 0, "magnetic_order": "none"}, "notes_on_the_results": {"notes": ["The plasma frequency is 2.64 eV in the ab plane and 2.87 along c, with a root mean square of 2.72. On their own k-mesh, these sums have 0.33 states per eV and atom at the Fermi level.", "The resistivity times λ is 23.4 × 10⁻¹⁶ Ω m² in the ab plane and 20.1 along c, with a harmonic mean of 22.2."]}, "run_times": {"this_property": ["r²SCAN single point with band energies, 7 runs (16 atoms, 245 k-points): from 9 s (bands at 50 k-points) to 28 s (bands at 728 k-points) on 16 vCPUs (AMD EPYC), summing to 2.3 min.", "BoltzTraP2, band interpolation and Boltzmann transport, 4 runs (16 atoms, 10 bands): from 3 s (301 irreducible k-points) to 7 s (728 irreducible k-points) on 4 vCPUs (AMD EPYC), summing to 18 s.", "Together these used 38 vCPU-minutes."]}}